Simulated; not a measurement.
{"formula": "Ba2ZnPN", "space_group": "P2_1/m", "property": "refractive index and optical absorption", "method": {"name": "r²SCAN+rVV10 by independent particles, moved to HSE06's gap, without excitons, local fields, phonons or spin–orbit coupling", "program": "dft", "known_error": "In our tests on 54 crystals with direct gaps over 1.2 eV, it missed the refractive index measured below the gap by 3% on average, while Abbe numbers were about a quarter too high, and absorption near the edge was often only half the measured."}, "notes": ["The onsets share the error of HSE06's gap. In our tests on 150 semiconductors to which it gave 1 to 4 eV, HSE06 missed the measured gap by 0.3 eV on average, and was up to about 1 eV too narrow in ionic ones."], "caution": "The crystal's structure or ground state is in some doubt; see the notes after the results.", "structure": {"cell": {"a": 7.034, "b": 4.08, "c": 9.05, "beta": 108.22}, "sites": [["Ba", "2e", 0.1811, 0.25, 0.3814], ["Ba", "2e", 0.2114, 0.25, 0.9633], ["Zn", "2e", 0.5343, 0.25, 0.7462], ["P", "2e", 0.655, 0.25, 0.3018], ["N", "2e", 0.822, 0.25, 0.827]], "relaxed_in": "r²SCAN+rVV10", "starting_structure": "a calculated one from the Alexandria database"}, "values": {"refractive_index_at_long_wavelengths": 2.75, "electronic_permittivity": 7.55, "refractive_index_at_589_nm": 3.48, "refractive_index_at_589_nm_by_polarisation": {"at 3° from c": 3.23, "nearly perpendicular to the bc plane": 3.49, "along b": 3.73}, "birefringence_at_long_wavelengths": 0.354, "birefringence_at_589_nm": 0.503, "abbe_number": null, "onset_of_direct_absorption_at_1_per_μm_eV": 1.77, "onset_above_band_gap_eV": 0.33, "onset_of_direct_absorption_at_10_per_μm_eV": 2.18, "direct_absorption_at_589_nm_per_μm": 4.6, "efficiency_of_an_ideal_solar_cell_0.5_μm_thick_by_direct_absorption_percent": 22.3}, "ground_state": {"method": "r²SCAN+rVV10", "program": "dft", "energy_above_hull_meV_per_atom": 30, "magnetic_order": "none"}, "notes_on_the_results": {"notes": ["Every transition is moved up by 0.53 eV, which makes the least direct gap 1.50 eV, as in HSE06. The band gap in HSE06 is 1.44 eV, and without phonons nothing is absorbed between the two.", "The transition across r²SCAN+rVV10's least direct gap, at Γ, is forbidden or nearly so: its Kane energy 2|p|²/m is under 0.01 eV. The first transition at that point whose mean Kane energy is 1 eV or more lies 0.68 eV higher.", "Some polarisation reaches 1 per μm at 1.65 eV, and at 2.09 eV all of them do, a spread of 0.44 eV. The first polarisation lies along b and the last nearly perpendicular to the bc plane, 90° apart.", "Up to 9 eV, the mean ε₂, smoothed, has peaks of 7.9 at 3.3 eV, 7.3 at 4.8 eV and 7.7 at 6.1 eV.", "Light of 589 nm lies above the direct gap, so the index there is the real part of a complex one, which we haven't tested and which can change fast with the wavelength. The mean index doesn't rise from 656 nm to 486, where it is 3.21 and 3.16, so it has no Abbe number.", "Sunlight (AM1.5G) offers 31.4 mA/cm² above the band gap of 1.44 eV, of which a film 500 nm thick on a mirror, with no reflection at its front, absorbs 21.5 by direct transitions. With only the radiative loss of a perfect absorber with that gap, a film's efficiency would be 22.3%.", "The remaining notes are on the crystal's structure and ground state.", "At its size, the gap in r²SCAN+rVV10 is typically 20 to 40% too narrow, by our tests, and can be under half the real one."]}, "run_times": {"this_property": ["HSE06 single point with band energies (10 atoms, 70 k-points, bands at 10 k-points): 34 s on 16 vCPUs (AMD EPYC).", "r²SCAN+rVV10 single point with independent-particle optics, 2 runs (10 atoms, 140 k-points): 42 s (1 k-point for the optics, 36 empty bands) and 9.6 min (66 empty bands) on 4 vCPUs (AMD EPYC).", "Together these used 50 vCPU-minutes."]}}